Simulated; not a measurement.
{"formula": "ZnBr2", "space_group": "I4_1/acd", "property": "point defect", "of": {"defect": "Br vacancy", "site": ["Br", "32g", 0.0082, -0.0015, 0.8755]}, "method": {"name": "r²SCAN+rVV10 supercell at one k-point, searched from several starting structures in PBEsol, corrected for its size, and set against HSE06's band edges", "program": "VASP 6.6.1, with our DFT code for the band edges and the permittivity, and pydefect 0.10.1 for the correction", "known_error": "Seven anion vacancies' levels were 0.6 eV from measured ones on average; formation energies were 0.5 eV off for Schottky and Frenkel pairs, nearly all in halides, and a like calculation of neutral oxygen vacancies was 0.8 eV off."}, "notes": ["Charges from +1 to −1 were calculated, in a supercell of 48 atoms whose images lie 11.2 Å apart. There, at one mean-value k-point, away from Γ, VASP relaxed nine defect structures with PBEsol, and then, with r²SCAN+rVV10, the best at each charge that the defect held. A relaxation stops, often at its first step in the second functional, once it is predicted to gain under 4 meV more in the first or 8 meV in the second, and that gain is counted. One that runs out of steps may have up to 50 meV left. The size correction (after Kumagai and Oba) uses a static permittivity of 4.9 to 5.4 by axis. Of three sites it is on the one that is lowest at a charge of +1, by 0.02 and 0.09 eV in PBEsol. Its other charges were started only there, and on another site its levels may differ.", "The remaining notes are on the crystal's structure and ground state.", "The gap of a halide in r²SCAN+rVV10 is typically 25 to 35% too narrow, by our tests."], "caution": "Some of these results are doubtful; see the notes after them.", "values": {"host_band_gap_eV": 4.51, "stable_charges": [1, -1], "transition_levels": [{"charges": "+1/-1", "above_valence_band_eV": 2.74, "below_conduction_band_eV": 1.77}], "formation_energy_with_fermi_level_at_valence_band_top_eV": {"+1": -1.18, "0": 1.84, "-1": 4.3}, "formation_energy_with_fermi_level_in_mid_gap_eV": 1.07, "growth_for_these_energies": {"favours_the_defect": "most", "chemical_potentials_from_elements_at_0_K_eV": {"Br": -1.52}, "in_equilibrium_with": ["elemental Zn"]}, "opposite_growth": {"chemical_potentials_from_elements_at_0_K_eV": {"Br": -1.08}, "in_equilibrium_with": ["Br₂ gas at 1000 K and 1 bar"], "adds_to_formation_energy_eV": 0.44}, "capture_of_a_carrier": {"charge_before": -1, "captures": "hole", "zero_phonon_line_eV": 2.46, "relaxation_energy_eV": 0.75, "mean_phonon_energy_meV": 23, "huang_rhys_factor": 32.9, "classical_barrier_to_nonradiative_capture_eV": 0.97, "emission_peak_if_radiative_eV": 1.71, "emission_width_at_300_K_eV": 0.48}}, "structure": {"origin_choice": 2, "cell": {"a": 11.204, "c": 21.837}, "sites": [["Zn", "32g", 0.1159, 0.1244, 0.3128], ["Br", "16d", 0, 0.25, 0.0042], ["Br", "16e", 0.2429, 0, 0.25], ["Br", "32g", 0.0082, -0.0015, 0.8755]], "relaxed_in": "r²SCAN+rVV10", "starting_structure": "a measured one from the Crystallography Open Database"}, "ground_state": {"method": "r²SCAN+rVV10", "program": "our DFT code", "energy_above_hull_meV_per_atom": 0, "magnetic_order": "none"}, "notes_on_the_results": {"notes": ["Aligned by the mean electrostatic potential, HSE06's valence-band top lies 0.48 eV below r²SCAN+rVV10's, and its conduction-band bottom 0.30 eV above r²SCAN+rVV10's, whose gap is 3.73 eV with the supercell's settings. Unless it is said below, a deep level stays put while those edges move, so its depth changes by that edge's shift.", "The level (+1/−1) takes more than one electron at once (negative U), and there the charge 0 lies 0.28 eV higher.", "At a charge of +1, its 2 nearest Zn (at first 2.41 Å away) move about 0.85 Å outwards. At a charge of −1, its 2 nearest Zn (at first 2.41 Å away) move about 0.65 Å inwards.", "At a charge of −1 the defect can capture a hole from the valence-band top, which frees 2.46 eV. The atoms then move, by 4.8 amu^½ Å in mass-weighted distance, and give 0.75 eV to phonons, so the emission peaks at 1.71 eV. Of that relaxation, 0.16 eV is the correction for the cell's size, mostly for the ions' polarisation beyond it. The motion and its forces are only those within the cell. By the forces that set off that motion, the phonons' mean energy is 23 meV, and so the Huang–Rhys factor is 33. That makes the band 0.31 eV wide at half its height in the cold, and 0.48 eV at 300 K. The two states' parabolas cross 0.97 eV up, which is the classical barrier to capture without light. Any error in HSE06's gap passes into these energies. This capture is at the level (0/−1), 2.46 eV above the valence-band top and 2.05 eV below the conduction-band bottom. That isn't among the levels above, since the state at a charge of 0 misses being stable by 0.28 eV where it comes nearest. In that state, with one unpaired electron and 55% of the atoms' spin on two Zn, its 2 nearest Zn (at first 2.41 Å away) move by 0.2 to 0.4 Å inwards. Stiff modes rule the phonons' mean energy, so the Huang–Rhys factor is a lower bound. The hole is taken from its band's edge, though by this method it first traps itself in this crystal, by 0.34 eV, which would lower the zero-phonon line by as much. In our tests in GaN, this method's emission peaks were 0.15 to 0.9 eV too low.", "Br₂ is taken as no richer than at 1000 K and 1 bar, and all else is at 0 K. With the Fermi level less than 1.18 eV above the valence-band top, or less than 0.21 eV below the conduction-band bottom, its energy is below zero, so it would form until it had pushed the Fermi level back.", "HSE06 often makes so wide a gap too narrow, by a few tenths of an eV or, in the widest, by over 2 eV, so levels may lie further from one edge or both than is given, and one just inside the true gap may be missed. The edges' error also passes into the formation energies of charged states, and of those with a shallow or localised carrier.", "Another form of this crystal is 1 meV per atom lower, so this one may be unstable to a distortion that this supercell can't hold."]}, "run_times": {"this_property": ["Our DFT code, r²SCAN single point (48 atoms, 2×2×2 k-mesh): 24 s on 4 vCPUs (AMD EPYC).", "Our DFT code, r²SCAN single point (48 atoms, 32 k-points): 14 s on 16 vCPUs (AMD EPYC).", "Our DFT code, r²SCAN single point with band energies, 3 runs (48 atoms): from 7 s (2×2×2 k-mesh, bands at 3 k-points) to 24 s (2×2×2 k-mesh, bands at 20 k-points) on 16 vCPUs (AMD EPYC), summing to 40 s.", "Our DFT code, HSE06 single point (48 atoms, 9 k-points): 2.9 min on 32 vCPUs (Intel Xeon).", "Our DFT code, r²SCAN DFPT Γ-point phonons, permittivity and Born charges with their ground state (48 atoms, 2×2×2 k-mesh, further k-points of its own for the field's response): 82 s on 16 vCPUs (AMD EPYC).", "pydefect, finite-size charge corrections, 9 runs: 1 to 3 s each on 4 vCPUs, summing to 17 s.", "Its runs, timed or not, include those on the perfect crystal, and any on an element, but not those behind its hull of competing phases."]}}